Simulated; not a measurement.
{"defect": "Ga in place of Al", "place": "2.4 Å into the amorphous Al₂SiO₅ from interface 1, the Ga face, (0001), of GaN under Al₂SiO₅", "stack": "Al₂SiO₅ on GaN(0001)", "series": ["Ga on the Al site of amorphous Al₂SiO₅ in a stack of Al₂SiO₅ on GaN(0001), by its depth at interface 1, the Ga face, (0001), of GaN under Al₂SiO₅"], "model": "The clean cell has 275 atoms and is 11.5 × 11.5 Å in the plane. It repeats 13 Å of GaN and 11 Å of amorphous Al₂SiO₅, with no vacuum. The cell is a periodic stack of 13 Å of GaN(0001), at its own r²SCAN lattice in the plane, and 11 Å of amorphous Al₂SiO₅, of about 2.8 g/cm³. The channel's two faces have 14 Ga–O, 7 N–Al, 5 N–Si, 3 N–H and 1 Ga–H bonds. The film has just enough oxygen to close every shell. The learned potentials NEP89 and PET-MAD melted the film and cooled it over about 110 ps, with restraints that kept the faces' chosen bonds, the layers and a small dipole, and kept it from crystallising. It was chosen from several such quenches for a clean gap and a weak field in the channel, in r²SCAN. r²SCAN made and undid 12 defects in it, to let it settle, and relaxed its atoms and its period. A real interface has many local structures, and this is only one model.", "method": "Plane-wave PAW DFT in our DFT code, with waves that fade out about a cutoff of 510 eV and end at 561, the one k-point (¼, ¼, ¼) and 0.01 eV of Gaussian smearing. The meta-GGA r²SCAN and the screened hybrid HSE06 each relaxed all the atoms, at a fixed lattice. The learned potential PET-MAD, which knows no charge, relaxed 48 starts near this site and proposed 12 forms. Rough neutral single points, and then the relaxed states' orbitals, suggested which charges could be stable with the Fermi level between about -0.8 and 4.8 eV on HSE06's scale below. No charge past ±4 was tried, nor past ±2 in a cell that differs from the clean one only by an O atom or an added H. r²SCAN relaxed the likeliest forms, and some that were built by rule, with the charge +4, +3, +2, +1, 0 or −1. In each charge that it held, it also relaxed any new form among the lowest two that another learned potential found from those forms and 32 or more distortions. That search had two rounds, whose starts and forms are counted together, repeats included. The second had more and other distortions, and handed up to twice as many forms to r²SCAN. HSE06 relaxed the lowest of them and further starts, with the charge +2, +1, 0 or −1. Each charge's lowest state was then solved again, in every functional, with a free spin and a search for lower electronic states. A charge counts only if it stays at the defect. Its periodic images are removed by this study's own solution of Komsa and Pasquarello's model, with a Gaussian charge and a fitted dipole between layers of calculated permittivity, lined up at the far atoms. As a check, HSE06 relaxed each state again in a cell of twice the area, without that search. A layer's band edges are calculated apart, in the same functional on a k-mesh, and lined up by the potential at its inner atoms. They are the bulk material's, and lack a thin layer's confinement, though a monolayer's are those of the lone sheet. A crystal's have r²SCAN's shift from spin–orbit coupling, which nothing else has, and a glass's lie in the tails of its bands. No energy has vibrations or temperature.", "known_errors": "Against 10 measured levels of dangling bonds at Si and SiC under SiO₂, HSE06 was 0.58 eV off on average (28% of the gap). That failed our check, as it did no better between like cases than predicting no change. On Si its +1/0 levels were on average 0.31 eV too low (28%), and its 0/−1 levels 0.13 eV too high (12%). On SiC those of a C adatom over a second-layer C, which may not be the measured centre, were 2.01 eV too high (62%). On the hollow site, which was tried afterwards, its +1/0 level was 0.43 eV too low (13%), and its 0/−1 level 0.92 eV too high (28%). Against 46 measured levels of main-group defects in bulk crystals, placed in the middle of such stacks' channels, HSE06 gave a value for 43, and was 0.13 eV off on average (7% of the gap). That missed our marks, but beat predicting no change between like cases. Against 24 measured levels of transition metals placed likewise, HSE06 was 0.18 eV off on average (13% of the gap). That passed our check. Against 9 measured levels in insulators, which are less surely assigned, HSE06 gave a value for 7, and was 0.54 eV off on average (8% of the insulator's calculated gap), mostly too low. That missed our marks, but beat predicting no change between like cases. Against 36 measured valence offsets at insulators, HSE06 was 0.73 eV off on average (36% of their size), mostly too low. That missed our marks, but beat predicting no change between like cases. HSE06's isotropic hyperfine couplings were a median of 22% from 9 measured ones. That missed our marks, but beat predicting no change between like cases. A 4×4 k-mesh moved r²SCAN's formation energies of seven defects by up to 0.03 eV (about 1%) in a stack on Si that is 12 Å wide, and a Si vacancy's by 0.18 eV (about 5%) in one of 11 Å. The search for forms had one round unless the method says two, and it can miss a lower one, above all in a glass. After one round, a harder search put some charge over 0.1 eV lower in r²SCAN in 18 of 70 random defects, by 0.55 eV on average (19% of those formation energies) and up to 1.3. After two, a third round did so in 8 of 50 others, by 0.47 eV on average (23% of those formation energies) and up to 1.0. A state with fewer than two unpaired electrons had our DFT code's light search for lower electronic states, and its standard one lowered none of 180 such states. In 139 defects, VASP's r²SCAN levels on the same structures differed by 0.02 eV on average (0.8% of the first layer's HSE06 gap).", "notes": ["The defect may have further levels in its own layer's wider gap, since a charge whose orbital lies in the bands of GaN can't be kept on it here.", "A level within about 1 eV of an edge of amorphous Al₂SiO₅ may be that of a carrier which the glass traps by itself, beside the defect."], "conventions": "Edges, levels and orbitals count from each functional's own valence edge of GaN, where that layer comes nearest to the defect. A formation energy has the Fermi level there, and exchanges atoms with α-Ga and fcc Al. A solid element has its r²SCAN structure, a dense k-mesh, and no spin unless it's Cr, Mn, Fe, Co or Ni. A hybrid's energy for a metal is a doubtful zero, as the program often warned there of an unstable state, and its search lowered Co and Ni by 0.1 to 0.3 eV an atom. Atoms keep their numbers in the clean stack. The near atoms' places count from the defect's centre, with z across the layers. Each is at its periodic image nearest that, so a bond may cross the cell's edge. An IAO charge is an atom's charge in our DFT code's intrinsic atomic orbitals. A distortion includes any shift of whole layers against each other, which so small a cell can exaggerate.", "the_site_in_the_clean_stack_in_HSE06": {"atoms": [{"atom": "Al265", "bonds_angstrom": ["O 1.691", "O 1.739", "O 1.791", "O 1.803"], "bond_angles_degrees": [84.1, 96.8, 101.6, 113.0, 125.7, 127.6], "iao_charge": 1.38}]}, "band_edges_eV": {"HSE06": {"GaN": {"valence": 0.0, "conduction": 3.21}, "amorphous Al₂SiO₅": {"valence": -0.82, "conduction": 4.9}}, "HISS": {"GaN": {"valence": 0.0, "conduction": 4.06}, "amorphous Al₂SiO₅": {"valence": -1.06, "conduction": 5.7}}, "TASK": {"GaN": {"valence": 0.0, "conduction": 3.11}, "amorphous Al₂SiO₅": {"valence": -0.66, "conduction": 5.86}}, "r²SCAN": {"GaN": {"valence": 0.0, "conduction": 2.36}, "amorphous Al₂SiO₅": {"valence": -0.54, "conduction": 4.07}}, "G₀W₀ from HSE06, in the bulk crystal, on HSE06's scale, with no like correction to the defect's levels": {"known_error": "G₀W₀'s edges aren't shown to be better than the hybrids'. It has no vertex terms or vibrations, its gap of Si is 1.41 eV, or 26% over the 1.12 measured at room temperature, and a start from r²SCAN made seven crystals' gaps 6 to 15% narrower.", "GaN": {"valence": -0.8, "conduction": 3.11}}}, "lowest held charges as the Fermi level rises through the gap of GaN": {"HSE06": ["+1", "0"], "HISS": ["+1", "0"], "TASK": ["0"], "r²SCAN": ["0"]}, "charge_transition_levels": [{"charges": "+1/0", "eV": {"HSE06": 0.3, "HISS": 0.67, "TASK": -0.39, "r²SCAN": -0.17}, "against GaN": {"in the gap": ["HSE06", "HISS"], "under the valence edge": ["TASK", "r²SCAN"]}, "in_HSE06": {"both_charges_can_be_the_lowest": true, "mass_weighted_distortion_angstrom_root_u": 8.4, "note": "The two charges differ in their bonds, so the distortion and any relaxation energy include that rebonding, which may have a barrier.", "from the edges of GaN, eV": {"over_valence": 0.3, "under_conduction": 2.91}, "from the edges of amorphous Al₂SiO₅, eV": {"over_valence": 1.12, "under_conduction": 4.6}, "at the fixed atoms of charge +1": {"vertical_level_eV": 2.14, "relaxation_energy_eV": 1.84}, "eV in a cell of twice the area": 0.33}}], "charge_states": [{"charge": "+1", "formation_energy_eV": {"HSE06": 2.71, "HISS": 2.52, "r²SCAN": 3.25}, "in_HSE06": {"net_spin_moment_mu_B": 1, "atoms": [{"atom": "Ga276", "bonds_angstrom": {"O244": 1.806, "O201": 1.834, "O161": 1.865, "O157": 1.949}, "bond_angles_degrees": [91.5, 103.2, 105.0, 112.5, 114.0, 125.6], "iao_charge": 1.18}, {"atom": "O247", "bonds_angstrom": {"Al170": 1.794, "Al212": 1.936}, "bond_angles_degrees": [155.0], "iao_charge": -0.48, "iao_charge_in_the_clean_stack": -0.92}], "new_bonds_angstrom": {"O157–Ga276": 1.95, "O161–Ga276": 1.86, "O201–Ga276": 1.83, "O244–Ga276": 1.81}, "largest_move_of_a_host_atom_angstrom": {"within 5 Å": 0.42, "beyond": 0.12}, "hirshfeld_spins": {"O247": 0.79}, "hyperfine_couplings_MHz": [{"atom": "O247", "isotope": "O-17", "isotropic": -49.0, "principal_values": [-309.1, 80.8, 81.1]}, {"atom": "O244", "isotope": "O-17", "isotropic": -24.0, "principal_values": [-54.0, -9.2, -8.9]}, {"atom": "Al170", "isotope": "Al-27", "isotropic": -26.4, "principal_values": [-28.4, -26.4, -24.4]}, {"atom": "Al212", "isotope": "Al-27", "isotropic": -17.8, "principal_values": [-19.0, -18.5, -15.7]}], "localised_orbitals": [{"eV": 1.41, "spin": "down", "filling": 0.0, "share_on_the_near_atoms": 0.9, "largest_shares": {"O247": 0.75}}], "included_correction_for_periodic_images_eV": 0.12, "near_atoms_angstrom": {"Ga276": [-0.78, 0.07, -0.48], "O244": [-0.01, 1.43, 0.43], "O201": [-0.78, -1.52, 0.42], "O161": [0.54, -0.54, -1.65], "O247": [2.04, 0.02, 0.25], "Al212": [1.77, -1.6, -0.78], "O157": [-2.55, 0.12, -1.3], "Si272": [0.21, 2.92, -0.21], "Al170": [2.59, 1.71, 0.51], "Si255": [-2.07, -2.39, 0.13], "O162": [-0.37, 2.86, -1.67], "O249": [2.34, -2.49, 0.63], "O245": [0.42, -0.32, 3.47], "Ga146": [0.45, -0.28, -3.48], "H165": [2.66, 1.56, -1.84], "O175": [1.87, 3.1, -0.36], "O185": [-3.36, -1.57, 0.77]}}, "change of HSE06's formation energy in a cell of twice the area, eV": -0.03, "higher_forms_without_the_electronic_search": {"r²SCAN": [{"eV_higher": 0.24, "net_spin_moment_mu_B": 1, "new_bonds_angstrom": {"O201–Ga276": 1.81, "O244–Ga276": 1.78, "O245–Ga276": 1.95, "O247–Ga276": 1.88}}]}}, {"charge": "0", "formation_energy_eV": {"HSE06": 3.01, "HISS": 3.19, "r²SCAN": 3.09}, "in_HSE06": {"net_spin_moment_mu_B": 0, "atoms": [{"atom": "Ga276", "bonds_angstrom": {"O244": 1.758, "O201": 1.807, "O161": 1.879, "O247": 1.908}, "bond_angles_degrees": [80.3, 94.4, 99.6, 110.3, 129.6, 130.8], "iao_charge": 1.19}], "new_bonds_angstrom": {"O161–Ga276": 1.88, "O201–Ga276": 1.81, "O244–Ga276": 1.76, "O247–Ga276": 1.91}, "largest_move_of_a_host_atom_angstrom": {"within 5 Å": 0.21, "beyond": 0.02}, "included_correction_for_periodic_images_eV": 0.0, "near_atoms_angstrom": {"Ga276": [0.0, 0.0, 0.0], "O244": [-0.36, 1.65, 0.5], "O201": [-0.73, -1.56, 0.56], "O161": [0.56, -0.69, -1.66], "O247": [1.89, -0.02, 0.27], "Al212": [1.9, -1.62, -0.81], "Si272": [0.17, 3.01, -0.18], "Al170": [2.57, 1.58, 0.54], "O157": [-2.72, 0.0, -1.42], "Si255": [-2.04, -2.33, 0.13], "O245": [0.43, -0.3, 3.44], "Ga146": [0.43, -0.3, -3.44], "O162": [-0.29, 3.12, -1.68], "O175": [1.85, 3.03, -0.28], "O249": [2.47, -2.57, 0.57], "H165": [2.72, 1.61, -1.83], "O185": [-3.35, -1.56, 0.78]}}, "change of HSE06's formation energy in a cell of twice the area, eV": 0.0, "higher_forms_without_the_electronic_search": {"r²SCAN": [{"eV_higher": 0.26, "net_spin_moment_mu_B": 0, "new_bonds_angstrom": {"O157–Ga276": 2.02, "O161–Ga276": 1.85, "O201–Ga276": 1.83, "O244–Ga276": 1.77}}, {"eV_higher": 0.46, "net_spin_moment_mu_B": 0, "new_bonds_angstrom": {"O201–Ga276": 1.8, "O244–Ga276": 1.78, "O245–Ga276": 2.05, "O247–Ga276": 1.85}}]}}], "charges_tried_and_not_held": {"HSE06": {"+2": "the charge or a change of bonds went elsewhere in the stack", "−1": "an electron lay in the stack's own empty states, wholly or in part"}, "r²SCAN": {"+4": "a hole lay in the stack's own filled states, wholly or in part", "+3": "the charge or a change of bonds went elsewhere in the stack", "+2": "the charge or a change of bonds went elsewhere in the stack", "−1": "an electron lay in the stack's own empty states, wholly or in part"}}, "agreement_of_the_functionals": {"formation_energies_of_one_sign": "2 of 2"}, "run_times": ["r²SCAN relaxation in our DFT code (275 atoms): 123 s on 16 vCPUs (AMD EPYC).", "search of the defect's forms with the learned potential PET-MAD, 2 runs (275 atoms): 268 to 287 s each on 16 vCPUs (AMD EPYC).", "r²SCAN single point with a search for lower states in our DFT code (275 atoms): 134 s on 16 vCPUs (AMD EPYC).", "r²SCAN rough single points on the proposed forms in our DFT code, 2 runs (275 atoms): 98 to 283 s each on 16 vCPUs (AMD EPYC 9755, Intel Xeon Platinum 8375C).", "r²SCAN relaxation in our DFT code, 19 runs (275 atoms): 11 to 49 s each on one H100.", "relaxations with a learned potential, and not DFT, 4 runs (275 atoms): 7 to 14 s each on one shared H100.", "r²SCAN single point with a search for lower states in our DFT code, 3 runs (275 atoms): 13 to 16 s each on one H100.", "HSE06 relaxation in our DFT code (275 atoms): 426 s on 16 vCPUs (AMD EPYC).", "HSE06 single point with a search for lower states in our DFT code (275 atoms): 43 s on one H200.", "HSE06 relaxation in our DFT code, 6 runs (275 to 550 atoms): 25 to 134 s each on one H100.", "HSE06 single point with a search for lower states in our DFT code, 3 runs (275 atoms): 39 to 68 s each on one H100.", "HISS single point with a search for lower states in our DFT code, 3 runs (275 atoms): 59 to 103 s each on one H100.", "TASK single point with a search for lower states in our DFT code, 2 runs (275 atoms): 13 to 18 s each on one H100.", "TASK single point with a search for lower states in our DFT code (275 atoms): 131 s on 16 vCPUs (AMD EPYC).", "HSE06 relaxation in our DFT code (550 atoms): 34 s on one H200."]}